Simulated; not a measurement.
{"formula": "KAlSn2F8", "space_group": "P-1", "property": "refractive index and optical absorption", "method": {"name": "r²SCAN by independent particles, moved to HSE06's gap, without excitons, local fields, phonons or spin–orbit coupling", "program": "dft", "known_error": "In our tests on 54 crystals with direct gaps over 1.2 eV, it missed the refractive index measured below the gap by 3% on average, while Abbe numbers were about a quarter too high, and absorption near the edge was often only half the measured."}, "notes": ["The onsets rest on HSE06's gap, which is too narrow in such halides, and leave out excitons, which lower a real edge and so take back part of that error. In our tests on five, that gap lay from 1.5 eV under the measured edge of absorption to 0.3 above it.", "Coordinates of k are in the reciprocal axes of the conventional cell.", "The remaining notes are on the crystal's structure and ground state.", "The gap of a halide in r²SCAN is typically 25 to 35% too narrow, by our tests."], "values": {"refractive_index_at_long_wavelengths": 1.6, "electronic_permittivity": 2.56, "refractive_index_at_589_nm": 1.63, "refractive_index_at_589_nm_by_polarisation": {"at 26° from b": 1.6, "at 10° from a": 1.64, "at 36° from c": 1.65}, "birefringence_at_long_wavelengths": 0.037, "birefringence_at_589_nm": 0.044, "abbe_number": 30, "onset_of_direct_absorption_at_1_per_μm_eV": 5.23, "onset_above_band_gap_eV": 0.22, "onset_of_direct_absorption_at_10_per_μm_eV": 5.53, "direct_absorption_at_589_nm_per_μm": 0, "efficiency_of_an_ideal_solar_cell_0.5_μm_thick_by_direct_absorption_percent": 0.0}, "structure": {"cell": {"a": 5.023, "b": 7.263, "c": 6.052, "alpha": 71.09, "beta": 97.53, "gamma": 75.53}, "sites": [["K", "1d", 0.5, 0, 0], ["Al", "1b", 0, 0, 0.5], ["Sn", "2i", 0.2367, 0.401, 0.2848], ["F", "2i", -0.0399, 0.8133, 0.3774], ["F", "2i", 0.1165, 0.1428, 0.2412], ["F", "2i", 0.3621, 0.8505, 0.6567], ["F", "2i", 0.2296, 0.4472, -0.0817]], "relaxed_in": "r²SCAN", "starting_structure": "a calculated one from the Alexandria database"}, "ground_state": {"method": "r²SCAN", "program": "dft", "energy_above_hull_meV_per_atom": 18, "magnetic_order": "none"}, "notes_on_the_results": {"notes": ["Every transition is moved up by 0.73 eV, which makes the least direct gap 5.20 eV, as in HSE06. The band gap in HSE06 is 5.01 eV, and without phonons nothing is absorbed between the two.", "The transition across r²SCAN's least direct gap, at the zone-boundary point k = (0, 0.5, 0), is forbidden or nearly so: its Kane energy 2|p|²/m is under 0.01 eV. The first transition at that point whose mean Kane energy is 1 eV or more lies 1.20 eV higher.", "Some polarisation reaches 1 per μm at 5.21 eV, and at 5.40 eV all of them do, a spread of 0.19 eV. The first polarisation lies at 27° from a and the last at 41° from b, 86° apart.", "Up to 12 eV, the mean ε₂, smoothed by 0.1 eV, has peaks of 3.9 at 6.5 eV, 2.9 at 7.3 eV, 1.8 at 9.0 eV and 1.3 at 10.8 eV."]}, "run_times": {"this_property": ["HSE06 single point with band energies (12 atoms, 36 k-points, bands at 8 k-points): 19 s on 16 vCPUs (Intel Xeon).", "r²SCAN single point with independent-particle optics (12 atoms, 96 k-points, 48-point k-mesh for the optics, 89 bands, k·p interpolation between the k-points): 60 s on 4 vCPUs (Intel Xeon).", "r²SCAN single point with independent-particle optics (12 atoms, 96 k-points, 1 k-point for the optics, 23 empty bands): 29 s on 4 vCPUs (Intel Xeon).", "Together these used 11 vCPU-minutes."]}}